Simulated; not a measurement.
{"title": "A matched pair for the selective deposition of Ru: RuO₄, with thiophene as the inhibitor, on Cu(111) and on SiOCH", "precursor": "RuO₄ [ruthenium tetroxide]", "inhibitor": "thiophene", "co-reactant": "H₂ [hydrogen]", "series": ["Selective deposition: RuO₄ [ruthenium tetroxide], after each inhibitor, on two surfaces. The first is bare Cu(111), and the second is methylated amorphous SiO₂ (a model of SiOCH), with 2.8 Si–CH₃ and 1.4 OH per nm²"], "method": "Plane-wave PAW DFT, on periodic slabs. Learned potentials quenched any glass and proposed the poses and paths, and r²SCAN+rVV10 refined the lowest, so it gives the structures, bond lengths and charges. The other functionals' energies are single points on those structures, with hybrids only where the slab has a gap. A lower pose or path may exist, and only a few sorts of first reaction were searched. On a layer those were up to three sorts at what is left of the surface, and one attack on the inhibitor.", "known_errors": "Such calculations failed our test of whether they predict a measured selectivity. A kinetic rule, which we fixed beforehand, turned their energies into a call of growth on one surface, on the other, or with no selectivity. It was right for 22 of 50 published cases (44%), where always saying “no selectivity” is right for 25. Of the 25 selective cases it got 6 and had 3 backwards, and it called 9 of the other 25 selective. Where all the functionals agreed it was right for 19 of 38. On 24 further cases it got 11, as does that same guess. This tests the slabs, the energies and that rule together, and says nothing of any one energy's accuracy. The simpler comparisons of rates that are given here weren't tested themselves, and neither they nor the methods' agreement should be read as a forecast of whether or where a film grows. Each surface is one small, ideal patch, which is taken to stay as it is. A rate is that of the most reactive site that was found, however scarce, so a face with few such sites can seem as reactive as one with many. Steps, grain boundaries, dirt, later reactions, the precursor's decomposition in the gas and the growth of nuclei are left out, so a ratio of first steps' rates isn't a film's selectivity. This method's transition states missed our check against measurements: r²SCAN+rVV10 put 18 of 19, mostly of small molecules on silicon and metals, lower against the gas than experiments do, and was off by 0.38 eV on average (76% of their mean size, or 3.7 decades in a rate at 250 °C), and rev-vdW-DF2 by 0.30 eV (59%). A second check judged r²SCAN+rVV10's mean errors by pass marks that we fixed beforehand. Its measurements are mostly of small molecules, and its desorptions mostly of weakly bound ones, near 200 K. The 55 free-energy barriers to desorption from metals were 22% off, mostly too high, which passes, but is no better than guessing one value for all (rev-vdW-DF2 was 30% off, mostly too low, and misses). Without Au and Ag r²SCAN+rVV10's error is 32%, which would miss. The 31 on bare oxides and graphite were 18% off, which passes (rev-vdW-DF2 was 29% off, and misses). The 20 prefactors of desorption were 1.5 decades off, mostly too high, which only just passes, but is no better than guessing one value for all. The 16 free-energy barriers to a first reaction on metals were 26% off, mostly too low, which misses (rev-vdW-DF2 was 26% off, mostly too low, and misses). The 14 free-energy barriers to a layer's decomposition on metals were 51% off, mostly too high, which misses, and is no better than guessing one value for all (rev-vdW-DF2 was 50% off, and misses). The worst was four times too high, in a perfect layer that left its fragments no free site, and 3 more layers gave no value. The 10 chances that a precursor reacts at a collision were 4.2 decades off, too high in 8, which misses, and is no better than guessing one value for all (rev-vdW-DF2 was 4.0 decades off, too high in 8, and misses). About half of those references are our estimates from the dose that saturates a face, whereas the calculation is for its best site. The 12 chances that H₂ or CH₄ reacts at a collision with a metal were 1.6 decades off, too high in 12, which passes (rev-vdW-DF2 was 1.0 decades off, too high in 10, and passes). The 43 full layers' densities were 27% off, which misses. On metals the outcome was right for 42 of 43 molecules that react on heating, and 18 of 27 that leave whole, which misses. Another 5 of its slowest cases hadn't ended. No rate was checked for a precursor of Mo, Ru or Hf, on a native oxide, or for any precursor on a layer. The SiOCH slab may not be in its lowest form. ", "definitions": "Energies are electronic ones, in eV, with no zero-point term. A binding energy, a top and a reaction energy count from the surface and the molecule apart, and are negative where they lie lower. A reaction's top is its highest saddle, or what stands in for one, and its products may lie higher still. Its barrier is that top above the whole molecule's bound state, as it's given. No barrier was searched between that state and the gas or a path's start, so the desorption barrier is taken as the binding's size. A reaction's values are those of the site where its path was followed, and its product may lie lower at another. A table of the fastest reaction's rates takes each method's own fastest at each temperature. But on a layer each reaction's way in from the gas was followed too, and gives the top where it's the harder step. A layer's loss counts from the intact layer, with any co-reactant apart. It's that of one of the better-held molecules, so a weaker one may go sooner, and the last ones later. A method that has no value for it is given r²SCAN+rVV10's in the fates. Those and the uptakes are a freshly dosed layer's, before any co-reactant. A star marks what is bound to the surface, and ·H a molecule or ligand that has taken up a hydrogen.", "rates": {"about": "Rates are by transition-state theory, from each named method's energies on r²SCAN+rVV10's structures, with a value for each temperature. The spread is the range of the methods' logarithms. rev-vdW-DF2 and optB88-vdW are close kin, so their agreement shows little. Gases are ideal, with their translation, rigid rotation, symmetry number and spin. Calculated vibrations are r²SCAN+rVV10's harmonic ones, of the whole molecule and of the surface's light atoms that it engages. A small imaginary one counts as real, and any under 50 cm⁻¹ is raised to that. Estimated vibrations come from a rule of ours, which turns a gas's rigid motions into soft vibrations and is fitted to calculated ones, so their prefactors are only typical ones. On 919 calculated states, most of them outside that fit, it misses the free energy's thermal part by 12% on average (about 13-fold in a rate at 280 °C), and by far more with bulky ligands, so it's shifted to match a like calculated state where there is one. Every site is taken to cover 0.2 nm², to match the calculated one, to ignore its neighbours and to trap each molecule that strikes it while it's empty. Desorption follows from that by detailed balance. “At once” marks a constant over kT/h, about 10¹³ s⁻¹, where this theory fails and no spread is given. A reaction's rate is how fast an unreacted site is converted for good, if that were its only reaction. A product can fall back until its by-product leaves, or until a further step uses it up, which is assumed to take a second. Only the time that a site spends unreacted is counted, so a rate can exceed that step's. A layer's group that leaves as a molecule counts as lost only once it's in the gas. An H atom that splits off an arriving molecule on a metal is assumed not to return. The rate includes the wait for a molecule, so it can't exceed the collisions, and methods that all reach that limit may still differ on the barrier. Tunnelling, other conformers and a weakly bound molecule's free gliding are left out, so the spread isn't the whole error. These are single steps on an ideal face, and not rates of growth.", "celsius": [150, 250, 350], "pressures_Pa": {"precursor": 10, "inhibitor": 100, "co-reactant": 100}}, "surfaces": {"Cu(111)": {"is": "bare Cu(111)", "work_function_eV": {"r²SCAN+rVV10": 4.93}}, "SiOCH": {"is": "methylated amorphous SiO₂ (a model of SiOCH), with 2.8 Si–CH₃ and 1.4 OH per nm²", "note": "This is one patch of 1.5 nm² of one glass, whose sites differ from each other and from other patches'. It has strained small rings, and hollows about 5 Å deep. Its methyls are all on top, where a real low-k film also has them inside, and often pores.", "slab's_band_edges_from_the_vacuum_eV": {"r²SCAN+rVV10": {"highest_filled": -7.73, "lowest_empty": -1.43}, "HSE06-D3(BJ)": {"highest_filled": -8.57, "lowest_empty": -1.24}}}}, "precursor_on_the_clean_surfaces": {"Cu(111)": {"cell": "0.88 nm², 64 atoms before the gas, 4×4 k-points and 540 eV", "whole_molecule": {"held_by": "9 bonds between its O and the face's Cu and 1 bond between its Ru and the face's Cu", "shortest_distances_Å": {"its O to the face's Cu": 1.97, "its Ru to the face's Cu": 2.66}, "its_most_stretched_bond": "Ru–O, by 14%", "bader_charge_of_the_bound_molecule_e": -1.94, "binding_energy_eV": {"r²SCAN+rVV10": -3.62, "rev-vdW-DF2": -2.58, "optB88-vdW": -2.7, "spread": "1.04 eV (29%)"}, "vibrations": "calculated", "desorption": {"log10_prefactor_per_second_at_250_C": 16.9, "log10_rate_constant_per_second": {"r²SCAN+rVV10": [-25.5, -17.4, -11.9], "rev-vdW-DF2": [-13.1, -7.3, -3.5], "optB88-vdW": [-14.5, -8.4, -4.4], "spread": [12.4, 10.1, 8.4]}}}, "fastest_reaction_by_r²SCAN+rVV10_at_250_C": {"equation": "RuO₄ → RuO₃* + O*", "doubts": ["Some of these results are doubtful; see the notes after them."], "sort": "scission of its Ru–O bond", "lengths_at_its_top_Å": {"Ru–O, parting": 2.71}, "bader_charge_of_the_gas's_atoms_at_its_end_e": -2.28, "reaction_energy_eV": {"r²SCAN+rVV10": -3.31, "rev-vdW-DF2": -2.19, "optB88-vdW": -2.28, "spread": "1.12 eV (34%)"}, "vibrations": "calculated", "log10_prefactor_per_second_at_250_C": 13.0, "notes_on_the_results": {"doubts": ["By r²SCAN+rVV10 at 250 °C its product mostly falls back, so its rate rests on the assumed further step, and would be higher if that is quicker, as when its parts move apart on the metal or one of them desorbs.", "One of its bonds parts where no saddle was located, so its saddle is that of another stage.", "Its reaction energy is that of a lower form of the product, to which no way was calculated."]}}}, "SiOCH": {"cell": "1.45 nm², 109 atoms before the gas, 1×1 k-points and 540 eV", "doubts": ["Some of these results are doubtful; see the notes after them."], "whole_molecule": {"held_by": "1 hydrogen bond between its O and the face's H", "shortest_distances_Å": {"its O to the face's H": 2.04}, "bader_charge_of_the_bound_molecule_e": -0.03, "binding_energy_eV": {"r²SCAN+rVV10": -0.6, "rev-vdW-DF2": -0.48, "optB88-vdW": -0.69, "HSE06-D3(BJ)": -0.7, "ωB97M-V": -0.58, "spread": "0.22 eV (37%)"}, "vibrations": "calculated", "desorption": {"log10_prefactor_per_second_at_250_C": 15.4, "log10_rate_constant_per_second": {"r²SCAN+rVV10": [9.5, 10.7, 11.4], "rev-vdW-DF2": [11.0, 11.9, 12.5], "optB88-vdW": [8.5, 9.8, 10.7], "HSE06-D3(BJ)": [8.4, 9.8, 10.6], "ωB97M-V": [9.8, 10.9, 11.6], "spread": [2.6, 2.1, 1.9]}}}, "fastest_reaction_by_r²SCAN+rVV10_at_250_C": {"equation": "C–H* + RuO₄ → C–(RuO₄·H)*", "doubts": ["Some of these results are doubtful; see the notes after them."], "sort": "addition of the face's C–H to two of its oxo ligands", "lengths_at_its_top_Å": {"C–H, parting": 1.49, "H–O, forming": 1.12, "O–C, forming": 2.27}, "bader_charge_of_the_gas's_atoms_at_its_end_e": -1.21, "reaction_energy_eV": {"r²SCAN+rVV10": -1.36, "rev-vdW-DF2": -1.07, "optB88-vdW": -1.23, "HSE06-D3(BJ)": -2.16, "ωB97M-V": -2.54, "spread": "1.47 eV (108%)"}, "vibrations": "calculated", "log10_prefactor_per_second_at_250_C": 11.5, "notes_on_the_results": {"doubts": ["Its reaction energy is that of a lower form of the product, to which no way was calculated."]}}, "other_reactions": [{"equation": "O–H* + RuO₄ → O–RuO₃(OH)*", "r²SCAN+rVV10": {"reaction_energy_eV": 0.54}, "notes_on_the_results": {"doubts": ["At 250 °C its product mostly falls back."]}}], "notes_on_the_results": {"doubts": ["The search for poses also met a reacted state at about -1.7 eV in r²SCAN+rVV10, below the bound molecule and every product on the surface that is given. No path to it is given, so the molecule may be held more firmly than these values and rates suggest."]}}}, "inhibitor_on_the_clean_surfaces": {"Cu(111)": {"cell": "0.88 nm², 64 atoms before the gas, 4×4 k-points and 510 eV", "whole_molecule": {"held_by": "1 bond between its S and the face's Cu", "shortest_distances_Å": {"its S to the face's Cu": 2.48}, "bader_charge_of_the_bound_molecule_e": 0.05, "binding_energy_eV": {"r²SCAN+rVV10": -0.84, "rev-vdW-DF2": -0.59, "optB88-vdW": -0.64, "spread": "0.25 eV (30%)"}, "vibrations": "calculated", "desorption": {"log10_prefactor_per_second_at_250_C": 15.8, "log10_rate_constant_per_second": {"r²SCAN+rVV10": [7.0, 8.7, 9.8], "rev-vdW-DF2": [10.0, 11.1, 11.9], "optB88-vdW": [9.4, 10.6, 11.4], "spread": [3.0, 2.4, 2.1]}}}, "fastest_reaction_by_r²SCAN+rVV10_at_250_C": {"equation": "thiophene → C₄H₃S* + H*, by C–H scission", "doubts": ["Some of these results are doubtful; see the notes after them."], "sort": "scission of one of its C–H bonds", "lengths_at_its_top_Å": {"C–H, parting": 1.62}, "bader_charge_of_the_gas's_atoms_at_its_end_e": -0.73, "reaction_energy_eV": {"r²SCAN+rVV10": -0.59, "rev-vdW-DF2": -0.13, "optB88-vdW": -0.09, "spread": "0.50 eV (85%)"}, "vibrations": "calculated", "log10_prefactor_per_second_at_250_C": 12.6, "notes_on_the_results": {"doubts": ["By r²SCAN+rVV10 at 250 °C its H could return within a second, so its rate holds only if that H is carried off.", "Its reaction energy is that of a lower form of the product, to which no way was calculated."]}}, "other_reactions": [{"equation": "thiophene → C₄H₄S*, with its ring open", "r²SCAN+rVV10": {"reaction_energy_eV": -0.92}, "notes_on_the_results": {"doubts": ["At 250 °C its product mostly falls back."]}}]}, "SiOCH": {"cell": "1.45 nm², 109 atoms before the gas, 1×1 k-points and 540 eV", "whole_molecule": {"held_by": "no bond or hydrogen bond, going by distances", "shortest_distances_Å": {"its C to the face's H": 2.64}, "bader_charge_of_the_bound_molecule_e": 0.03, "binding_energy_eV": {"r²SCAN+rVV10": -0.56, "rev-vdW-DF2": -0.51, "optB88-vdW": -0.72, "HSE06-D3(BJ)": -0.68, "ωB97M-V": -0.62, "spread": "0.21 eV (37%)"}, "vibrations": "calculated", "desorption": {"log10_prefactor_per_second_at_250_C": 15.8, "log10_rate_constant_per_second": {"r²SCAN+rVV10": [10.5, 11.6, 12.2], "rev-vdW-DF2": [11.0, 12.0, 12.6], "optB88-vdW": [8.5, 10.0, 10.9], "HSE06-D3(BJ)": [9.0, 10.3, 11.2], "ωB97M-V": [9.7, 10.9, 11.7], "spread": [2.5, 2.0, 1.7]}}}, "reactions": "None was found, of the sorts that are searched."}}, "inhibitor_layers": {"Cu(111)": {"form": "a layer of C₄H₃S from thiophene, held by C–Cu and S–Cu bonds (thiophene → C₄H₃S* + ½ H₂)", "molecules_in_the_cell": 7, "molecules_per_nm2": 4.7, "height_Å": 5.0, "bonds_to_the_face": {"C–Cu": {"for_each_molecule": 2.0, "mean_Å": 2.07}, "S–Cu": {"for_each_molecule": 0.4, "mean_Å": 2.66}}, "share_of_the_face_hidden_from_above": 0.95, "widest_opening_from_above_Å": 0.8, "widest_opening_with_one_missing_Å": 2.0, "energy_of_adding_the_first_eV": {"r²SCAN+rVV10": -0.26, "rev-vdW-DF2": 0.07, "optB88-vdW": 0.07, "spread": "0.33 eV (127%)"}, "loss_by_H₂": {"equation": "C₄H₃S* + H₂ → thiophene + H*", "doubts": ["Some of these results are doubtful; see the notes after them."], "reaction_energy_with_the_by_product_in_the_gas_eV": {"r²SCAN+rVV10": 0.0, "rev-vdW-DF2": -0.08, "optB88-vdW": 0.02, "spread": "0.10 eV"}, "the_same_with_the_product_settled_to_a_lower_form_which_the_rates_do_not_use_eV": {"r²SCAN+rVV10": -0.16, "rev-vdW-DF2": -0.21, "optB88-vdW": -0.1, "spread": "0.11 eV (69%)"}, "vibrations": "calculated", "log10_rate_per_molecule_per_second": {"r²SCAN+rVV10": [-7.8, -5.6, -4.2], "rev-vdW-DF2": [-9.0, -6.6, -5.0], "optB88-vdW": [-10.2, -7.5, -5.7], "spread": [2.4, 1.9, 1.5]}, "notes_on_the_results": {"doubts": ["The layer is crowded, in that its weakest molecule gains 0.3 eV less than a lone one in r²SCAN+rVV10. Any one molecule's loss can relieve that, so a fast loss may only thin the layer."]}}, "notes_on_the_results": {"doubts": ["At 200 °C, with the inhibitor at 100 Pa and what it gives off at 0.1 Pa, this layer's free energy is about 1.5 eV a cell above that of the clean face, by r²SCAN+rVV10 and a lone molecule's thermal terms. So it would fill only with more of the inhibitor, or less of that gas."]}}, "SiOCH": {"no_layer": "No layer was built, since by r²SCAN+rVV10 the whole molecule leaves within a second even at 100 °C, and no reaction that was found would leave a lasting product within an hour at 1 kPa and up to 400 °C."}}, "precursor_on_a_full_layer": {"Cu(111)": {"note": "These take the layer as given, though r²SCAN+rVV10 doesn't show it to stay at 250 or 350 °C.", "doubts": ["Some of these results are doubtful; see the notes after them."], "not_searched": ["The products of scission of its Ru–O bond didn't keep their bonds as DFT relaxed them."], "whole_molecule": {"held_by": "the charge that it has traded with the surface, with no bond or hydrogen bond, going by distances", "shortest_distances_Å": {"its O to an inhibitor's H": 2.25}, "height_of_its_Ru_above_the_undisturbed_layer's_highest_heavy_atom_Å": 2.5, "bader_charge_of_the_bound_molecule_e": -0.57, "binding_energy_eV": {"r²SCAN+rVV10": -1.01, "rev-vdW-DF2": -0.84, "optB88-vdW": -0.95, "spread": "0.17 eV (17%)"}, "vibrations": "estimated", "desorption": {"log10_prefactor_per_second_at_250_C": 15.4, "log10_rate_constant_per_second": {"r²SCAN+rVV10": [4.7, 6.7, 8.1], "rev-vdW-DF2": [6.8, 8.4, 9.5], "optB88-vdW": [5.4, 7.3, 8.6], "spread": [2.1, 1.7, 1.4]}}}, "other_reactions": [{"equation": "[C₄H₂S]H* + RuO₄ → [C₄H₂S]ORuO₂(OH)*, where the inhibitor's group is in square brackets", "r²SCAN+rVV10": {"reaction_energy_eV": -2.12}}], "notes_on_the_results": {"doubts": ["The whole precursor binds more strongly once it has entered between the inhibitors, which is listed as a reaction.", "The bound precursor is partly or wholly an ion, with no bond to the face or the layer. Such ions repel, so this binding holds only for about one to a cell, and doesn't show that they would fill the sites. No hybrid checked that transfer of charge, which semilocal functionals tend to overstate."]}}}, "precursor_on_a_layer_with_one_molecule_missing": {"Cu(111)": {"note": "These take the layer as given, though r²SCAN+rVV10 doesn't show it to stay at 250 or 350 °C.", "whole_molecule": {"held_by": "bonding of its O to the face's Cu and bonding of its Ru to the face's Cu", "shortest_distances_Å": {"its O to the face's Cu": 1.93}, "height_of_its_Ru_above_the_undisturbed_layer's_highest_heavy_atom_Å": -1.7, "bader_charge_of_the_bound_molecule_e": -2.12, "binding_energy_eV": {"r²SCAN+rVV10": -3.7, "rev-vdW-DF2": -2.6, "optB88-vdW": -2.75, "spread": "1.10 eV (30%)"}, "vibrations": "estimated", "desorption": {"log10_prefactor_per_second_at_250_C": 17.0, "log10_rate_constant_per_second": {"r²SCAN+rVV10": [-26.9, -18.5, -12.8], "rev-vdW-DF2": [-13.8, -7.9, -3.9], "optB88-vdW": [-15.6, -9.4, -5.1], "spread": [13.1, 10.6, 8.9]}}}, "reactions": "No further reaction was searched, since in the learned potential the precursor reacts freely with the face itself. The products of scission of its Ru–O bond didn't keep their bonds as DFT relaxed them."}}, "comparison": {"about": "These are calculated steps on ideal slabs, and no forecast of whether or where a film grows, even where the methods agree. A rule that we built on such steps called 22 of 50 published cases of selective deposition rightly (44%), where always saying “no selectivity” gets 25. What follows comes from the same states as the rates above. The precursor's uptake is how often an empty site gains it for at least a second. Where the bound molecule stays that long, every collision is assumed to count, less any that a calculated saddle before that state turns back. Otherwise it's the collisions times the chance of its likeliest reaction that leaves its central atom there. It has a range where a product can fall back or carry that atom off, or where the whole molecule, if it ignored its neighbours, would fill most sites but leaves within a second, as the further step that uses that state up takes a second or no time. Where r²SCAN+rVV10 has a by-product leave within that second, its calculated exit is the further step, and gives no range. By our own criterion the inhibitor stays where a lone molecule takes the layer's form within 100 s at 100 Pa, and then can't return to the gas within a second. A form that loses an H to a metal, or an acidic one to a bare metallic nitride's N or a metal's adsorbed O (whose hop to the metal is assumed), stays instead unless it's over 0.2 eV uphill in free energy, with that H adsorbed or gone as H₂ at 0.1 Pa, and always where we lack the H's energy. The layer is then taken to be complete, unless heat removes one of its molecules, or takes one over the top of a scission on a metal (other than a β hydrogen's), within a second, which may only thin it, and the precursor then has no rate. Nor has it where a form that wouldn't last crosses such a top, or loses one of two fragments other than H, sooner than it returns to the gas. Otherwise, where no form stays the surface is taken to be clean, though a few molecules may still break there, and where only another form does, whose layer wasn't calculated, the precursor has no rate. A layer is full by our own cut-off on what a further molecule gains, and a missing molecule's site is as it was before the inhibitor came. Further bonds, cross-links and reactions of a molecule's leftover ligands are left out, and only a few sorts of loss were searched. A form that has given off a by-product is assumed not to return, though on a hydroxylated oxide it might, by taking a neighbouring OH's proton.", "the_inhibitor's_fate": {"Cu(111)": {"note": "These leave out its decomposition, which has no calculated rate.", "r²SCAN+rVV10": ["stays only if its by-product can't return", "doesn't stay", "doesn't stay"], "rev-vdW-DF2": ["doesn't stay", "doesn't stay", "doesn't stay"], "optB88-vdW": ["doesn't stay", "doesn't stay", "doesn't stay"]}, "SiOCH": {"r²SCAN+rVV10": ["doesn't stay", "doesn't stay", "doesn't stay"], "rev-vdW-DF2": ["doesn't stay", "doesn't stay", "doesn't stay"], "optB88-vdW": ["doesn't stay", "doesn't stay", "doesn't stay"], "HSE06-D3(BJ)": ["doesn't stay", "doesn't stay", "doesn't stay"], "ωB97M-V": ["doesn't stay", "doesn't stay", "doesn't stay"]}}, "log10_of_the_precursor's_uptake_on_Cu(111)_over_that_on_SiOCH": {"without the inhibitor": {"r²SCAN+rVV10": [13.2, 11.5, 10.2], "rev-vdW-DF2": [13.8, 11.9, 10.6], "optB88-vdW": [12.0, 10.5, 9.5], "spread": [1.8, 1.4, 1.1]}}, "at_250_C": {"the inhibitor": "By r²SCAN+rVV10, on Cu(111) the inhibitor doesn't stay, and on SiOCH it doesn't stay.", "without the inhibitor": "By r²SCAN+rVV10, on Cu(111) the precursor binds by 3.6 eV and stays, and is assumed to be taken up at every collision, which is an upper limit, as any barrier on its way in is left out. On SiOCH the precursor is taken up by reacting (C–H* + RuO₄ → C–(RuO₄·H)*), at about 10^-7 s⁻¹. On SiOCH a reaction whose path wasn't found could be faster. Its calculated uptake is at least tenfold faster on Cu(111) by all 3 methods."}}, "run_times": {"about": "Measured hours of all the calculations that this pair draws on, most of which other records share. A card is a GPU.", "programs": ["dft", "dft", "PET-MAD-S 1.6.0", "simple-dftd3 1.7"], "r²SCAN+rVV10": {"core_hours": 1154.03}, "rev-vdW-DF2": {"core_hours": 146.98}, "optB88-vdW": {"core_hours": 125.56}, "HSE06-D3(BJ)": {"core_hours": 1.63, "card_hours": 0.05}, "ωB97M-V": {"core_hours": 4.9, "card_hours": 0.11}, "searches, and other runs": {"core_hours": 341.52, "card_hours": 0.11}}}